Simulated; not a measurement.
{"reaction": "HfHCl3 → HfCl3 + H", "what": "Loss of H from trichlorohydridohafnium as a radical, in the gas", "about": "Each species is calculated as one uncharged molecule in vacuum, in its lowest form found, whatever its form in a real solid, liquid or vapour. Molecules are chosen to fill series, and some have never been made.", "series": ["Loss of H from MHCl3 as a radical, in the gas", "Loss of X from HfCl3X as a radical, in the gas", "Loss of H from HfHZ3 as a radical, in the gas"], "method": {"program": "The DFT code, in Gaussian basis sets, with all electrons and scalar relativity (X2C).", "structures": "Shapes, conformers and spins were searched with the learned potential OrbMol-v2. The lowest few of each spin were then relaxed in PBE0-D3(BJ), which also gave the harmonic vibrations. That used x2c-TZVPPall on C and H, and the energies' basis on other atoms.", "energies": "Single points on those structures, each with a search for lower electronic states, in x2c-TZVPPall (quadruple zeta from K on) with added diffuse functions, and with no counterpoise correction. Open shells are unrestricted, and so is a singlet where that lowers it. Each species has the spin that is lowest in ωB97M-V, which is the main method. ωB97M(2) is a double hybrid. Its second-order term can fail badly for a partly filled d shell, above all in the first row.", "CCSD(T)": "On restricted Hartree–Fock orbitals, in x2c-TZVPPall, plus MP2's change on going to x2c-QZVPPall with added diffuse functions. Hf to Hg instead have cc-pwCVTZ-PP and cc-pwCVQZ-PP, with core potentials. The valence is correlated, with any shells just under it, and the rest is frozen. It isn't extrapolated to a complete basis.", "thermal_terms": "An ideal gas at 1 bar, of rigid rotors with PBE0-D3(BJ)'s unscaled harmonic vibrations. The entropy of modes under about 100 cm⁻¹ is damped by Grimme's formula. Only one conformer counts, so entropies and free energies of floppy molecules are rough. All the methods share these terms, and the spin–orbit shift.", "charges_and_bond_orders": "Intrinsic charges and spin populations come from the DFT code's own form of intrinsic atomic orbitals, and bond orders are Wiberg–Mayer indices in similar orbitals.", "spin_orbit_coupling": "Its shift is that of self-consistent two-component PBE0, in a triple-zeta basis with spin–orbit core potentials on heavy atoms. A light degenerate radical has its first-order lowering instead, and a free F, Cl or Br atom has its hydride's shift plus that lowering (an atom's from the DFT code's built-in PBE atom)."}, "check_against_measurements": "This reaction counts as unchecked, as the check had too few cases like it. On 30 measured transition metals' bond enthalpies (nearly all to F, Cl or methyl, and none of them to Zr or Hf), ωB97M-V is off by a mean of 18 kJ/mol (4.8%), and passes the marks that were set beforehand.", "check_of_the_search": "Of 139 random reactions that were searched again, with 2.5 times the effort and other random starts, 0 of 263 species and 2 of 32 saddles came out over 4 kJ/mol lower. The largest fall in a barrier was 41 kJ/mol (13%). The reaction enthalpies moved by a mean of 0.1 kJ/mol (0.04%). That leaves out 1 whose repeat hadn't ended.", "products_less_reactants": {"enthalpy_at_298_K_kJ_per_mol": {"ωB97M-V": 320.2, "PBE0-D3(BJ)": 305.9, "r²SCAN-D4": 309.4, "ωB97M(2)": 316.8, "CCSD(T)": 318.7}, "agreement": "The 5 values agree on its sign. They span 14 kJ/mol, or 4% of ωB97M-V's.", "its_parts_kJ_per_mol": {"ωB97M-V electronic energy": 332.5, "spin–orbit shift": -0.3, "PBE0-D3(BJ) zero-point energy": -17.4, "heating to 298 K": 5.4}, "PBE0-D3(BJ)_entropy_at_298_K_J_per_mol_K": 112, "ωB97M-V_Gibbs_energy_at_1_bar_kJ_per_mol": {"298 K": 287, "500 K": 264, "700 K": 242}, "D3(BJ)_dispersion's_part_of_PBE0's_value_kJ_per_mol": 2.2}, "the_broken_bond_in_PBE0-D3(BJ)": {"ligand": "H", "distances_Å": {"Hf–H": 1.811}, "bond_order": 0.86, "relaxed_force_constant_N_per_m": 187, "ligand's_intrinsic_charge_e": -0.29, "ligand's_Bader_charge_e": -0.51, "electronic_energy_to_part_the_unrelaxed_fragments_kJ_per_mol": 332, "their_relaxation_afterwards_kJ_per_mol": {"the rest": -15, "the ligand": 0}}, "ceilings_on_the_rate": {"method": "A rough ceiling, as no path was searched: the equilibrium constant, times the rate at which the two products would rejoin if every collision of hard spheres 5 Å across did so, and at most kT/h. A barrier to rejoining, a change of spin or the need to line up makes the real rate lower, perhaps by powers of ten. It's the forward rate alone, in the high-pressure limit, so a small molecule at a reactor's pressure can be far slower, and a surface far faster. The rates aren't checked against measurements, and an error of 10 kJ/mol changes one 8-fold at 300 °C. The methods share their entropies, whose error can be tenfold too, and isn't in the spread.", "200 °C": {"log10_of_the_rate_per_s": {"ωB97M-V": -18.9, "PBE0-D3(BJ)": -17.4, "r²SCAN-D4": -17.7, "ωB97M(2)": -18.6, "CCSD(T)": -18.8}, "spread_across_methods_in_powers_of_ten": 1.6, "in_ωB97M-V": {"set_by": "the products' parting", "ΔH_kJ_per_mol": 322, "log10_of_the_prefactor_of_exp(−ΔH/RT)_per_s": 16.6}}, "300 °C": {"log10_of_the_rate_per_s": {"ωB97M-V": -12.8, "PBE0-D3(BJ)": -11.5, "r²SCAN-D4": -11.8, "ωB97M(2)": -12.5, "CCSD(T)": -12.7}, "spread_across_methods_in_powers_of_ten": 1.3, "in_ωB97M-V": {"set_by": "the products' parting", "ΔH_kJ_per_mol": 322, "log10_of_the_prefactor_of_exp(−ΔH/RT)_per_s": 16.6}}, "400 °C": {"log10_of_the_rate_per_s": {"ωB97M-V": -8.5, "PBE0-D3(BJ)": -7.4, "r²SCAN-D4": -7.7, "ωB97M(2)": -8.2, "CCSD(T)": -8.4}, "spread_across_methods_in_powers_of_ten": 1.1, "in_ωB97M-V": {"set_by": "the products' parting", "ΔH_kJ_per_mol": 323, "log10_of_the_prefactor_of_exp(−ΔH/RT)_per_s": 16.5}}}, "species": [{"species": "HfHCl3", "name": "trichlorohydridohafnium", "formula": "HCl3Hf", "spin": "singlet", "starts_relaxed": {"by the learned potential": 16, "by DFT, until clearly higher": 3}, "in_PBE0-D3(BJ)": {"bonds_to_the_centre": [{"ligand": "H", "count": 1, "distances_Å": {"Hf–H": 1.811}, "bond_order": 0.86, "relaxed_force_constant_N_per_m": 187, "ligand's_intrinsic_charge_e": -0.29}, {"ligand": "Cl", "count": 3, "distances_Å": {"Hf–Cl": 2.302}, "bond_order": 1.09, "relaxed_force_constant_N_per_m": 259, "ligand's_intrinsic_charge_e": -0.31}], "angles_degrees": {"Cl–Hf–Cl": [113], "Cl–Hf–H": [105]}, "centre's_charge_e": {"intrinsic": 1.22, "Bader": 2.36}, "dipole_moment_D": 0.23, "highest_filled_level_eV": -9.23, "orbital_gap_eV": 7.09, "zero_point_energy_kJ_per_mol": 25.6, "entropy_at_298_K_J_per_mol_K": 350, "strongest_harmonic_infrared_bands_[cm⁻¹,km/mol]": [[384, 103], [529, 183], [1800, 208]], "atoms_Å": "Hf 0.000 0.000 0.000; H 1.319 -0.988 -0.750; Cl 0.841 2.140 0.123; Cl -0.373 -0.956 2.061; Cl -1.790 -0.197 -1.434"}}, {"species": "HfCl3", "name": "hafnium trichloride", "formula": "Cl3Hf", "spin": "doublet", "⟨S²⟩_in_ωB97M-V": 0.751, "starts_relaxed": {"by the learned potential": 16, "by DFT, until clearly higher": 5}, "in_PBE0-D3(BJ)": {"bonds_to_the_centre": [{"ligand": "Cl", "count": 3, "distances_Å": {"Hf–Cl": 2.307}, "bond_order": 1.06, "relaxed_force_constant_N_per_m": 251, "ligand's_intrinsic_charge_e": -0.33}], "angles_degrees": {"Cl–Hf–Cl": [120]}, "centre's_charge_e": {"intrinsic": 1.0, "Bader": 1.93}, "centre's_intrinsic_spin_population": 1.05, "dipole_moment_D": 0.0, "highest_filled_level_eV": -6.13, "orbital_gap_eV": 3.63, "zero_point_energy_kJ_per_mol": 8.3, "entropy_at_298_K_J_per_mol_K": 347, "strongest_harmonic_infrared_bands_[cm⁻¹,km/mol]": [[393, 173]], "atoms_Å": "Hf 0.000 0.000 0.000; Cl 0.525 -2.243 0.124; Cl -2.089 0.659 -0.722; Cl 1.567 1.585 0.594"}}, {"species": "H", "name": "hydrogen atom", "formula": "H", "smiles": "[H]", "spin": "doublet", "⟨S²⟩_in_ωB97M-V": 0.75}], "run_times": ["search over shapes, conformers and spins, with the learned potential OrbMol-v2, 2 runs (4 to 5 atoms): 13 to 17 s each on 4 vCPUs (AMD EPYC).", "PBE0-D3(BJ) relaxations and vibrations, in the DFT code, 3 runs (1 to 5 atoms): 4 to 500 s each on 4 vCPUs (AMD EPYC, Intel Xeon).", "single points in four functionals, with PBE0's charges and bond orders, in the DFT code, 3 runs (1 to 5 atoms): 7 to 98 s each on 4 vCPUs (AMD EPYC, Intel Xeon).", "PBE0 single points without and with spin–orbit coupling, in the DFT code, 3 runs (1 to 5 atoms): 3 to 28 s each on 4 vCPUs (AMD EPYC).", "CCSD(T) in a triple-zeta basis, and MP2 in a quadruple-zeta one, in the DFT code (5 atoms): 28 s on 16 vCPUs (AMD EPYC).", "CCSD(T) in a triple-zeta basis, and MP2 in a quadruple-zeta one, in the DFT code (4 atoms): 118 s on 8 vCPUs (AMD EPYC).", "CCSD(T) in a triple-zeta basis, and MP2 in a quadruple-zeta one, in the DFT code (1 atoms): 2 s on 4 vCPUs (AMD EPYC).", "PBE0-D3(BJ) single points of the two unrelaxed fragments, in the DFT code (4 atoms): 11 s on 4 vCPUs (AMD EPYC)."]}